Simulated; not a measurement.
{"formula": "ScPdBi", "space_group": "F-43m", "property": "dielectric response", "method": {"name": "r²SCAN perturbation theory, at 0 K", "program": "dft"}, "notes": ["The indices and the reflectance, at normal incidence, hold well below the gap and above the vibrations, and the polarisability is by Clausius and Mossotti's relation.", "The listed frequencies are harmonic, at Γ and transverse, with each degenerate set given once. Stability away from Γ wasn't calculated.", "The static permittivity is for a cell that keeps its shape, so it leaves out any part from a piezoelectric strain.", "The remaining notes are on the crystal's structure and ground state.", "The ground state's two gaps alone don't show whether spin–orbit coupling has inverted the bands.", "Without spin–orbit coupling, the gap in r²SCAN of a compound of Pb, Bi or Po can be far wider than the real one, as it is in PbTe and Bi₂Te₃."], "caution": "Some of these results are doubtful; see the notes after them.", "structure": {"cell": {"a": 6.469}, "sites": [["Sc", "4a", 0, 0, 0], ["Pd", "4c", 0.25, 0.25, 0.25], ["Bi", "4b", 0.5, 0.5, 0.5]], "relaxed_in": "r²SCAN", "starting_structure": "a calculated one from the Materials Project"}, "values": {"static_permittivity": 25.4, "electronic_permittivity": 22.1, "ionic_permittivity": 3.28, "refractive_index": 4.7, "principal_refractive_indices": [4.701, 4.701, 4.701], "birefringence": 0.0, "reflectance_below_the_gap": 0.421, "electronic_polarisability_Å3_per_formula_unit": 14.1, "static_permittivity_tensor": [[25.4, 0, 0], [0, 25.4, 0], [0, 0, 25.4]], "electronic_permittivity_tensor": [[22.1, 0, 0], [0, 22.1, 0], [0, 0, 22.1]], "born_charges_e": [{"site": "Sc", "mean": 2.27}, {"site": "Pd", "mean": -2.25}, {"site": "Bi", "mean": -0.03}], "infrared_active_frequencies_cm-1": [148, 193], "permittivity_that_each_adds": [0.24, 3.04], "other_optical_frequencies_cm-1": [], "highest_polar_longitudinal_frequency_cm-1": 205}, "ground_state": {"method": "r²SCAN", "program": "dft", "energy_above_hull_meV_per_atom": 0, "magnetic_order": "none"}, "notes_on_the_results": {"notes": ["The k-mesh may be coarse for the vibrations. It wasn't refined further, since a small error in their forces would change the static permittivity by under 4%.", "The least direct gap is only 0.54 eV in r²SCAN, whose gaps are usually too narrow, and spin–orbit coupling is left out, so the electronic permittivity and the figures that follow from it may be far off.", "Of the 3.28 that the ions add to the mean permittivity, 3.04 comes from the vibration at 193 cm⁻¹ (kinetic energy 83% Sc and 15% Pd). The lowest vibration that adds 0.1 or more is at 148 cm⁻¹ (55% Pd and 40% Bi), and adds 0.24. The polar vibrations' mean frequency, weighted by what each adds and taken over inverse squares, is 188 cm⁻¹.", "The lowest optical vibration's kinetic energy is 55% Pd and 40% Bi, and the highest one's 83% Sc and 15% Pd.", "Spin–orbit coupling may invert the bands, and these values, which leave it out, could then be far off."], "on_the_method": {"known_error": "In our tests against measurements, in r²SCAN, electronic permittivities over 5, in transition metals' compounds, were typically 16% too high (12 crystals), and static ones from 20 to 40 were 16% off (20, mostly measured at room temperature)."}}, "run_times": {"this_property": ["r²SCAN DFPT Γ-point phonons, permittivity and Born charges with their ground state (3 atoms, 8×8×8 k-mesh, 11×11×11 k-mesh for the density and further k-points of its own for the field's response): 44 s on 4 vCPUs (AMD EPYC)."]}}